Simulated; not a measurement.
{"formula": "YIrIn2", "space_group": "Cmcm", "property": "electric field gradients and quadrupole couplings", "method": {"name": "r²SCAN", "program": "dft", "known_error": "These runs use's own PAW data, which differ from the ground state's."}, "notes": ["The gradients are for atoms at rest. Vzz is the tensor's principal value of largest size. A coupling is the size of eQVzz/h, for the isotope's tabulated quadrupole moment Q (Stone, IAEA, INDC(NDS)-0833, 2021).", "Spin–orbit coupling is left out, which can move the gradients at and beside Ir and In. In our tests it moved some heavy elements' by next to nothing, and Bi's in Bi₂Se₃ by over half."], "caution": "Some of these results are doubtful; see the notes after them.", "structure": {"cell": {"a": 4.304, "b": 10.226, "c": 7.94}, "sites": [["Y", "4c", 0, 0.0708, 0.25], ["Ir", "4c", 0, 0.7797, 0.25], ["In", "8f", 0, 0.3566, 0.0505]], "relaxed_in": "r²SCAN", "starting_structure": "a calculated one from the Alexandria database"}, "values": {"sites": {"Y": {"Vzz_1e21_V_per_m2": 10.6, "asymmetry": 0.86}, "Ir": {"Vzz_1e21_V_per_m2": -6.45, "asymmetry": 0.73, "Vzz_axis": "along a", "isotope": "191Ir", "quadrupole_coupling_size_MHz": 127, "highest_NQR_line_MHz": 69.0}, "In": {"Vzz_1e21_V_per_m2": 9.23, "asymmetry": 0.37, "isotope": "115In", "quadrupole_coupling_size_MHz": 172, "highest_NQR_line_MHz": 28.4}}}, "ground_state": {"method": "r²SCAN", "program": "dft", "energy_above_hull_meV_per_atom": 0, "magnetic_order": "none"}, "notes_on_the_results": {"notes": ["By Löwdin's projections in the DFT code, Ir's d orbitals hold 8.22 electrons, and dxy + dx²−y² − (dxz + dyz)/2 − dz² is −0.03, with z along the axis of Vzz. These counts move charge from anions to cations, so they compare only between sites with like neighbours, and to about 0.03 electron. A positive imbalance makes Vzz more positive, but uneven p orbitals, which aren't counted, often outweigh it.", "The gradient at Ir is less sure than the known error says.", "At Y and In, a coarser mesh of k-points may change the gradient by up to a quarter, or by 0.04 × 10²¹ V/m² where it is small.", "Where the asymmetry is near 1, Vzz's sign and axis say little."]}, "run_times": {"this_property": ["r²SCAN single point with electric field gradients (8 atoms, 2,240 k-points): 2.6 min on 4 vCPUs (Intel Xeon).", "r²SCAN single point with electric field gradients on a coarser k-mesh as a check (8 atoms, 1,024 k-points): 42 s on 4 vCPUs (Intel Xeon).", "r²SCAN single point (8 atoms, 540 k-points): 24 s on 4 vCPUs (AMD EPYC).", "Together these used 15 vCPU-minutes."]}}